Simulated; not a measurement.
{"formula": "NaPbCrCl6", "space_group": "P-31c", "property": "electric field gradients and quadrupole couplings", "method": {"name": "r²SCAN+U+rVV10 (U = 1 eV on Cr)", "program": "dft", "known_error": "In our tests on 74 crystals, none a known magnet or with a U, 83 quadrupole couplings lay typically 10% from the measured ones, but small ones can be far off, and in four salts with nearly degenerate d orbitals Fe's Mössbauer splittings were mostly 1.6 to 3 times too large."}, "notes": ["The gradients are for atoms at rest. Vzz is the tensor's principal value of largest size. A coupling is the size of eQVzz/h, for the isotope's tabulated quadrupole moment Q (Stone, IAEA, INDC(NDS)-0833, 2021).", "Spin–orbit coupling is left out, which can move the gradients at and beside Pb. In our tests it moved some heavy elements' by next to nothing, and Bi's in Bi₂Se₃ by over half.", "We haven't compared a gradient at Pb with measurement, so the known error doesn't cover it.", "The gradients are those of the magnetic state, whose order, uneven filling of the orbitals or slight distortion can give a site a gradient or an asymmetry that the structure's symmetry forbids. Where it makes a site's atoms differ, the largest is given. An NQR line leaves out the hyperfine field of that order, which would split it.", "The remaining notes are on the crystal's structure and ground state.", "In our tests on five chlorides and bromides, the gap in r²SCAN with a U was up to 1.5 eV too narrow.", "r²SCAN+U+rVV10 can choose the wrong magnetic order, or give one to a crystal that really has none."], "caution": "Some of these results are doubtful; see the notes after them.", "values": {"sites": {"Na": {"Vzz_1e21_V_per_m2": 0.124, "asymmetry": 0.0, "isotope": "23Na", "quadrupole_coupling_size_MHz": 0.311, "highest_NQR_line_MHz": 0.156}, "Pb": {"Vzz_1e21_V_per_m2": 11.3, "asymmetry": 0.0}, "Cr": {"Vzz_1e21_V_per_m2": 0.025, "asymmetry": 0.0, "isotope": "53Cr", "quadrupole_coupling_size_MHz": 0.091, "highest_NQR_line_MHz": 0.045}, "Cl": {"Vzz_1e21_V_per_m2": 10.4, "asymmetry": 0.94, "Vzz_axis": "towards a neighbouring Cr", "isotope": "35Cl", "quadrupole_coupling_size_MHz": 20.5, "highest_NQR_line_MHz": 11.7}}}, "structure": {"cell": {"a": 6.822, "c": 11.31}, "sites": [["Na", "2b", 0, 0, 0], ["Pb", "2c", "1/3", "2/3", 0.25], ["Cr", "2d", "2/3", "1/3", 0.25], ["Cl", "12i", 0.0572, 0.3808, 0.6274]], "relaxed_in": "r²SCAN+U+rVV10 (U = 1 eV on Cr)", "starting_structure": "a calculated one from the Alexandria database"}, "ground_state": {"method": "r²SCAN+U+rVV10", "program": "dft", "energy_above_hull_meV_per_atom": 49, "magnetic_order": "ferromagnetic", "kind_of_order_is_decided_in_this_method": false}, "notes_on_the_results": {"notes": ["By Löwdin's projections, Cl's p orbital along the axis of Vzz holds 1.73 electrons, and the two across it 1.88 each on average. These counts move charge from anions to cations, so they compare only between sites with like neighbours, and to about 0.03 electron. In our tests an imbalance of under 0.2 electron followed the gradient poorly.", "Where the asymmetry is near 1, Vzz's sign and axis say little.", "The remaining notes are on the crystal's structure and ground state.", "The magnetic order is undecided, since the lowest states are too close to rank with confidence.", "The gap depends on the order: in r²SCAN+U+rVV10 and on the same k-points, another state, with opposed spins and no net moment, has a gap that is 0.10 eV wider."]}, "run_times": {"this_property": ["r²SCAN+U+rVV10 single point with electric field gradients (18 atoms, 144 k-points, spin-polarised): 41 s on 16 vCPUs (Intel Xeon).", "r²SCAN+U+rVV10 single point (18 atoms, 144 k-points, spin-polarised): 88 s on 16 vCPUs (Intel Xeon).", "Together these used 34 vCPU-minutes."]}}